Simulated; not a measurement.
{"series": "XPS lines: H at the O vacancy of amorphous Al₂O₃ in a stack of amorphous Al₂O₃ on amorphous InGaZnO₄, by its depth at interface 1, amorphous InGaZnO₄ under amorphous Al₂O₃", "what_changes": "its depth, and with it the local bonds and strain, which differ from site to site. The atom with the hole differs too, as each member says", "about": "These values are gathered from the members' own records, and the series may have further members that aren't given here. A pair of members is compared in the methods that have both. The methods disagree on it if two put it in opposite orders, each by more than any stated margin, and it's otherwise too close to tell if one is within that margin. Signs are counted likewise. A percentage is null where the mean size is within the margin. Agreement between methods doesn't show that they're right.", "quantities": [{"quantity": "the change that the defect makes in an atom's Al 2p binding energy, in eV, with the defect in charge +3", "methods_and_checks": ["XPS binding energies by ΔSCF in VASP 6.6.1, with plane waves to 420 eV and PAW potentials, in the screened hybrid HSE06, the meta-GGA r²SCAN and the GGA PBEsol, each self-consistent. A binding energy is the total energy with one core electron taken from one atom, less the ground state's, with the atoms held. The valence electrons relax about the hole. The hole is spherical and has no spin, and the other core electrons are frozen, so there are no multiplets, spin–orbit splittings, satellites or widths. The structures were relaxed beforehand in our DFT code's HSE06. The runs have the one k-point (¼, ¼, ¼). The electron leaves the cell, and the hole's periodic images are removed by this study's own solution of Komsa and Pasquarello's model, with the layers' calculated optical permittivities. That leaves a lone hole at its nearest interface, with the thick layer on each side going on for ever, and with any layer of under 8.5 Å between them as it is. No layer has free carriers. The defect has the lowest form that a search found near its site, from starts that were built by rule or proposed by learned potentials. It's named as it was built, and its bonds show what it became. Only a few of the added and near atoms have a hole. Most near ones were picked for a bond to an added atom or for the largest change of their potential in our DFT code, so they aren't typical. Each charge has the spin that a search for lower electronic states found in our DFT code, and keeps it with the hole. Of the charges that stayed at the defect, those given are up to three that HSE06 has lowest as the Fermi level crosses the upper half of the gap of amorphous InGaZnO₄, with the one at its top, and the neutral one of a bare O vacancy. None under −4 was tried, and those over +4 only for some impurities and added protons. The defect's own images are removed by that model too, with static permittivities, and its cell is lined up with the clean stack at the far atoms. Each binding energy is calculated as a difference from the same line in a gas, and put on an absolute scale by the measured Al 2p at 79.33 eV in Al(C₅H₇O₂)₃ (as given in Schaaf, Lawrence Berkeley Laboratory preprint LBL-4176, 1975, on an old scale that is probably about 0.2 eV low). A shift uses no measured value. The valence edge of amorphous InGaZnO₄ is its bulk's, at the layer's middle in the clean stack, in each functional's own bands, and a crystal's includes spin–orbit coupling. Its distance from this cell's last filled level is our DFT code's, with r²SCAN's for PBEsol. A measurement from the Fermi level is higher by that level's height over the edge. Against measurements, this study's HSE06 values (r²SCAN's at metals) were off on average by 0.32 eV (28.4%) in 55 shifts of atoms at interfaces or defects (with the right sign in 50 of the 51 of 0.3 eV or more), 0.33 eV (12.1%) in 16 shifts between layers (with the right sign in 16 of the 16 of 0.3 eV or more) and 0.42 eV (42% of a typical shift of 1 eV) in 38 lines counted from another element's or from a metal's Fermi level. Our marks are 25% with nine right signs in ten for each of the first two groups, and 0.5 eV for the third. By those, the first misses. Without GeO₂'s values, whose miss led us to change Ge's PAW file, the first group was 0.29 eV (26.6%) off, and the first misses. 49 more measured values have no calculated one. A measured peak's assignment to a bonding is itself often inferred, and some were measured on another shell, as Ga's and Ge's 3d. As a test of the frozen core, HSE06's shifts between gas molecules were set against all-electron ΔSCF in PySCF: Al 2p was, on average over 2 shifts, 0.15 eV (12%) off. Each value is one atom's, in one small model, and atoms of one bonding differ by a few tenths of an eV in a glass. The core is frozen but for the hole."], "members": [{"member": "a vacancy of O, with H (built at O101), 2.1 Å into the amorphous InGaZnO₄ from interface 1: Al178, 4.9 Å from the defect's centre, with bonds to four O", "note": "With the defect in charge +3, the passivant has left the vacancy's neighbours, and bonds only to O70; the vacancy has moved or spread from the site that is named; Al178 lies 1.9 Å from its own site in the clean stack; H271 lies 4.4 Å from the site of O101, on which it was put; 44 bonds beyond the defect's own atoms have formed or broken, so the changes include a rearrangement of the stack.", "PBEsol": 0.5}, {"member": "a vacancy of O, with H (built at O122), 3.4 Å into the amorphous Al₂O₃ from interface 1: Al183, 2.3 Å from the defect's centre, with bonds to four O", "note": "With the defect in charge +3, the passivant has left the vacancy's neighbours, and bonds only to O199; the vacancy has moved or spread from the site that is named; H271 lies 2.1 Å from the site of O122, on which it was put; 18 bonds beyond the defect's own atoms have formed or broken, so the changes include a rearrangement of the stack.", "HSE06": 0.9}]}, {"quantity": "the change that the defect makes in an atom's O 1s binding energy, in eV, with the defect in charge +3", "methods_and_checks": ["XPS binding energies by ΔSCF in VASP 6.6.1, with plane waves to 420 eV and PAW potentials, in the screened hybrid HSE06, the meta-GGA r²SCAN and the GGA PBEsol, each self-consistent. A binding energy is the total energy with one core electron taken from one atom, less the ground state's, with the atoms held. The valence electrons relax about the hole. The hole is spherical and has no spin, and the other core electrons are frozen, so there are no multiplets, spin–orbit splittings, satellites or widths. The structures were relaxed beforehand in our DFT code's HSE06. The runs have the one k-point (¼, ¼, ¼). The electron leaves the cell, and the hole's periodic images are removed by this study's own solution of Komsa and Pasquarello's model, with the layers' calculated optical permittivities. That leaves a lone hole at its nearest interface, with the thick layer on each side going on for ever, and with any layer of under 8.5 Å between them as it is. No layer has free carriers. The defect has the lowest form that a search found near its site, from starts that were built by rule or proposed by learned potentials. It's named as it was built, and its bonds show what it became. Only a few of the added and near atoms have a hole. Most near ones were picked for a bond to an added atom or for the largest change of their potential in our DFT code, so they aren't typical. Each charge has the spin that a search for lower electronic states found in our DFT code, and keeps it with the hole. Of the charges that stayed at the defect, those given are up to three that HSE06 has lowest as the Fermi level crosses the upper half of the gap of amorphous InGaZnO₄, with the one at its top, and the neutral one of a bare O vacancy. None under −4 was tried, and those over +4 only for some impurities and added protons. The defect's own images are removed by that model too, with static permittivities, and its cell is lined up with the clean stack at the far atoms. Each binding energy is calculated as a difference from the same line in a gas, and put on an absolute scale by the measured O 1s at 539.9 eV in H₂O (as given in Huang, J. Chem. Theory Comput., 20, 7990, 2024). A shift uses no measured value. The valence edge of amorphous InGaZnO₄ is its bulk's, at the layer's middle in the clean stack, in each functional's own bands, and a crystal's includes spin–orbit coupling. Its distance from this cell's last filled level is our DFT code's, with r²SCAN's for PBEsol. A measurement from the Fermi level is higher by that level's height over the edge. Against measurements, this study's HSE06 values (r²SCAN's at metals) were off on average by 0.32 eV (28.4%) in 55 shifts of atoms at interfaces or defects (with the right sign in 50 of the 51 of 0.3 eV or more), 0.33 eV (12.1%) in 16 shifts between layers (with the right sign in 16 of the 16 of 0.3 eV or more) and 0.42 eV (42% of a typical shift of 1 eV) in 38 lines counted from another element's or from a metal's Fermi level. Our marks are 25% with nine right signs in ten for each of the first two groups, and 0.5 eV for the third. By those, the first misses. Without GeO₂'s values, whose miss led us to change Ge's PAW file, the first group was 0.29 eV (26.6%) off, and the first misses. 49 more measured values have no calculated one. A measured peak's assignment to a bonding is itself often inferred, and some were measured on another shell, as Ga's and Ge's 3d. Of the shifts in the first two groups, O's 12 were 0.50 eV (32.1%) off. As a test of the frozen core, HSE06's shifts between gas molecules were set against all-electron ΔSCF in PySCF: O 1s was, on average over 15 shifts, 0.02 eV (1%) off. Each value is one atom's, in one small model, and atoms of one bonding differ by a few tenths of an eV in a glass. The core is frozen but for the hole."], "members": [{"member": "a vacancy of O, with H (built at O101), 2.1 Å into the amorphous InGaZnO₄ from interface 1: O70, bonded to the added H, with bonds to two In, one H and one Zn", "note": "With the defect in charge +3, the passivant has left the vacancy's neighbours, and bonds only to O70; the vacancy has moved or spread from the site that is named; Al178 lies 1.9 Å from its own site in the clean stack; H271 lies 4.4 Å from the site of O101, on which it was put; 44 bonds beyond the defect's own atoms have formed or broken, so the changes include a rearrangement of the stack."}, {"member": "a vacancy of O, with H (built at O122), 3.4 Å into the amorphous Al₂O₃ from interface 1: O199, bonded to the added H, with bonds to two Al and one H", "note": "With the defect in charge +3, the passivant has left the vacancy's neighbours, and bonds only to O199; the vacancy has moved or spread from the site that is named; H271 lies 2.1 Å from the site of O122, on which it was put; 18 bonds beyond the defect's own atoms have formed or broken, so the changes include a rearrangement of the stack."}]}]}